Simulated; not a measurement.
{"formula": "BaGa2As2", "space_group": "P2_1/c", "property": "point defect", "of": {"defect": "Ge on As's site", "site": ["As", "4e", 0.2351, 0.6805, 0.0488]}, "method": {"name": "r²SCAN+rVV10 supercell at one k-point, searched from several starting structures in PBEsol, corrected for its size, and set against HSE06's band edges", "program": "VASP 6.6.1, with our DFT code for the band edges and the permittivity, and pydefect 0.10.1 for the correction", "known_error": "Twenty-four acceptors' levels were 0.26 eV from measured ones on average, and mostly too deep; formation energies were 0.5 eV off for Schottky and Frenkel pairs, nearly all in halides, and a like calculation of neutral oxygen vacancies was 0.8 eV off."}, "notes": ["Only the nearest neighbours are listed, so longer bonds may be left out.", "The remaining notes are on the crystal's structure and ground state.", "The gap in r²SCAN+rVV10 is typically 20 to 30% too narrow, by our tests."], "caution": "Some of these results are doubtful; see the notes after them.", "values": {"host_band_gap_eV": 1.73, "stable_charges": [0, -1], "transition_levels": [{"charges": "0/-1", "above_valence_band_eV": 0.24, "below_conduction_band_eV": 1.49}], "formation_energy_with_fermi_level_at_valence_band_top_eV": {"0": 0.94, "-1": 1.18}, "formation_energy_with_fermi_level_in_mid_gap_eV": 0.31, "growth_for_these_energies": {"favours_the_defect": "most", "chemical_potentials_from_elements_at_0_K_eV": {"Ge": 0.0, "As": -0.77}, "in_equilibrium_with": ["solid BaGa₂Ge₂ (structure by analogy)"]}, "unpaired_electrons": {"0": 1, "-1": 0}}, "structure": {"cell": {"a": 7.475, "b": 9.888, "c": 7.627, "beta": 115.39}, "sites": [["Ba", "4e", 0.0867, 0.1009, 0.2808], ["Ga", "4e", 0.4378, 0.0137, 0.7593], ["Ga", "4e", 0.4446, 0.7101, 0.8691], ["As", "4e", 0.2351, 0.6805, 0.0488], ["As", "4e", 0.2881, 0.1106, 0.9695]], "relaxed_in": "r²SCAN+rVV10", "starting_structure": "a measured one from the Crystallography Open Database"}, "ground_state": {"method": "r²SCAN+rVV10", "program": "our DFT code", "energy_above_hull_meV_per_atom": 0, "magnetic_order": "none"}, "notes_on_the_results": {"notes": ["Charges from +1 to −1 were calculated, in a supercell of 60 atoms whose images lie 9.9 Å apart. There, at one mean-value k-point, away from Γ, VASP relaxed nine defect structures with PBEsol, and then, with r²SCAN+rVV10, the best at each charge that the defect held. A relaxation stops, often at its first step in the second functional, once it is predicted to gain under 4 meV more in the first or 8 meV in the second, and that gain is counted. One that runs out of steps may have up to 50 meV left. The size correction (after Kumagai and Oba) uses a static permittivity of 18 to 21 by axis. Of two sites it is on the one that is lowest at a charge of −1, by 0.06 eV in PBEsol. Its other charges were started only there, and on another site its levels may differ.", "Aligned by the mean electrostatic potential, HSE06's valence-band top lies 0.13 eV below r²SCAN+rVV10's, and its conduction-band bottom 0.15 eV above r²SCAN+rVV10's, whose gap is 1.45 eV with the supercell's settings. Unless it is said below, a deep level stays put while those edges move, so its depth changes by that edge's shift.", "At a charge of 0 the hole has a wide orbital made of the band's own states, so that hole's energy is counted from the valence-band top, and moves with it from r²SCAN to HSE06.", "At a charge of −1, it has 3 Ga at 2.48 to 2.52 Å, where As had 3 Ga at 2.50 to 2.54 Å. At a charge of 0, with one unpaired electron, it has 3 Ga at 2.47 to 2.53 Å, where As had 3 Ga at 2.50 to 2.54 Å.", "The following capture's numbers are only for information, and aren't settled, since a carrier has a wide orbital, which so small a cell confines. At a charge of 0 the defect can capture an electron from the conduction-band bottom, which frees 1.49 eV. The atoms then move, by 2.6 amu^½ Å in mass-weighted distance, and give 0.17 eV to phonons, so the emission peaks at 1.32 eV. Of that relaxation, 0.05 eV is the correction for the cell's size, mostly for the ions' polarisation beyond it. The motion and its forces are only those within the cell. By the forces that set off that motion, the phonons' mean energy is 22 meV, and so the Huang–Rhys factor is 8.0. That makes the band 0.15 eV wide at half its height in the cold, and 0.23 eV at 300 K. The two states' parabolas cross 2.5 eV up, which is the classical barrier to capture without light. Any error in HSE06's gap passes into these energies.", "These further numbers aren't settled. A state at a charge of +1 isn't counted, since a carrier is too loosely held for this method to be trusted on its energy. If it is counted, then by r²SCAN+rVV10's own states, at +1, 0 and −1, (+1/0) lies 0.01 eV above the valence-band top. A carrier in a wide orbital is counted from its band edge there, and moves with it from r²SCAN to HSE06. The energy of so spread a hole depends on the cell. At its one k-point, the perfect crystal's highest filled level lies 0.12 eV below the valence-band top.", "With the Fermi level less than 0.55 eV below the conduction-band bottom its energy is below zero, so it would form until it had pushed the Fermi level back.", "The remaining notes are on the crystal's structure and ground state.", "Learned potentials relaxed some other structures of this formula and put them higher, and DFT didn't calculate them, so one may still be lower."]}, "run_times": {"this_property": ["Our DFT code, r²SCAN single point, 2 runs (20 atoms): 14 s (3×3×3 k-mesh) and 37 s (90 k-points) on 4 vCPUs.", "Our DFT code, r²SCAN single point with band energies, 4 runs (20 atoms): from 20 s (3×3×3 k-mesh, bands at 26 k-points) to 63 s (3×3×3 k-mesh, bands at 44 k-points) on 4 vCPUs, summing to 2.4 min.", "Our DFT code, r²SCAN single point with band energies, 2 runs (20 atoms, 3×3×3 k-mesh): 9 s (bands at 17 k-points) and 13 s (bands at 44 k-points) on 16 vCPUs (AMD EPYC).", "Our DFT code, HSE06 single point with band energies (20 atoms, 3×3×3 k-mesh, bands at 4 k-points): 3.0 min on 32 vCPUs (AMD EPYC).", "Our DFT code, r²SCAN DFPT Γ-point phonons, permittivity and Born charges with their ground state (20 atoms, 45 k-points, 144-point k-mesh for the density and further k-points of its own for the field's response): 14 s on one H100 GPU.", "pydefect, finite-size charge corrections, 11 runs: 2 to 3 s each on 4 vCPUs (AMD EPYC), summing to 29 s.", "Its runs, timed or not, include those on the perfect crystal, and any on an element, but not those behind its hull of competing phases."]}}